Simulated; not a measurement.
{"formula": "Cs2CeTm2S6", "space_group": "C2/m", "property": "Bader charges", "method": {"name": "r²SCAN+rVV10, with Bader's analysis of the density", "program": "our DFT code", "known_error": "In our tests on ten compounds of lanthanides with 4f in the core, our DFT code's charge on the lanthanide was 0.03 to 0.08 e higher than VASP's, and no other element's differed by more."}, "notes": ["A Bader charge is not an oxidation state: in a salt it's usually smaller, and in an alloy it also counts how the atoms share the space.", "Our own script averages the atoms' charges, and gives any maximum of the density on a bond between two like atoms of a non-metal or metalloid to those atoms.", "The remaining notes are on the crystal's structure and ground state.", "Tm is calculated as trivalent, with its 4f electrons held in the core, so their moment and levels are left out. Its PAW file is pslibrary's, regenerated with an added f projector that was set by agreement with VASP.", "r²SCAN leaves the 4f electron of trivalent Ce at the Fermi level, which can make an insulator a metal. A partly filled 4f shell has several states in r²SCAN, and a calculation can end in one that is up to 0.1 eV per atom above the lowest. Tm's empty 4f level may really lie below the conduction band, and narrow the gap.", "The gap in r²SCAN+rVV10 is typically 20 to 30% too narrow, by our tests."], "caution": "The crystal's structure or ground state is in some doubt; see the notes after the results.", "structure": {"cell": {"a": 6.882, "b": 11.949, "c": 8.479, "beta": 105.85}, "sites": [["Cs", "4g", 0, 0.1673, 0], ["Ce", "2c", 0, 0, 0.5], ["Tm", "4h", 0, 0.3335, 0.5], ["S", "4i", 0.2761, 0, 0.3223], ["S", "8j", 0.2271, 0.1681, 0.6774]], "relaxed_in": "r²SCAN+rVV10", "starting_structure": "a calculated one from the Alexandria database"}, "values": {"mean_charges_e": {"Cs": 0.82, "Ce": 1.98, "Tm": 1.98, "S": -1.26}, "mean_basin_volumes_Å3": {"Cs": 37.1, "Ce": 18.3, "Tm": 14.5, "S": 32.8}}, "ground_state": {"method": "r²SCAN+rVV10", "program": "our DFT code", "energy_above_hull_meV_per_atom": 14, "magnetic_order_without_the_4f_moments_of_Tm": "none"}, "notes_on_the_results": {"notes": ["The basins leave out 5% of the cell, where the density is under 0.001 electrons per bohr³.", "The remaining notes are on the crystal's structure and ground state.", "Its Ce comes out tetravalent, with no moment, which is doubtful in a compound without N, O, F or Cl: in our tests Ce was trivalent in all 30 such compounds that had a gap and a measured structure, though most of their formulas ask for that. So the real crystal, if it exists, may have moments on Ce, and then a narrower gap or none, whatever the method's usual error."]}, "run_times": {"this_property": ["Our DFT code, r²SCAN+rVV10 single point with Bader charges (11 atoms, 120 k-points): 13 s on 16 vCPUs (Intel Xeon)."]}}